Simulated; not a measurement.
{"formula": "CdAl2SiO6", "space_group": "C2/c", "property": "relaxed structure and formation energy", "method": {"name": "r²SCAN", "program": "dft", "known_error": "On oxides and halides in our tests, it missed measured formation enthalpies by 0.07 eV per atom and volumes by 1% on average. Its competing phases and elements may have used any of our builds. Put on one zero, their energies agreed within 0.13 meV per atom in nine of ten, but about one magnetic run in fifty ended in another state."}, "notes": ["A learned potential took the relaxation's first steps, and DFT finished it. No distortion of lower symmetry was looked for, except any that an order of spins or orbitals brings, so the crystal may be unstable against one.", "The hull is built from a list of measured and predicted phases of these elements, in the same method. Most of those were relaxed by a learned potential and then loosely by DFT, which in a few left the potential's cell as it was.", "A label such as O1 counts that element's sites, in the structure's order.", "The formation energy is relative to hcp Cd, fcc Al, diamond Si and O₂ molecules.", "Our list of phases has no other structure of this formula, so none was compared.", "The gap in r²SCAN is typically 20 to 30% too narrow, by our tests."], "values": {"formation_energy_eV_per_atom": -2.78, "energy_above_hull_meV_per_atom": 70, "cohesive_energy_eV_per_atom": 5.78, "band_gap_eV": 3.34, "gap_is_direct": false, "least_direct_gap_eV": 3.37, "density_g_per_cm3": 4.16, "volume_Å3_per_atom": 11.58, "magnetic_order": "none", "dimensions_of_bonding": 3, "is_polar": false, "nearest_neighbours_Å": {"Si–O": 1.62, "Al–O": 1.77, "Cd–O": 2.29}, "neighbours": {"Cd": "6 O (2 at 2.29, 2 at 2.40 and 2 at 2.45 Å)", "Al": "5 O at 1.77 to 1.98 Å [AlO₅ trigonal bipyramid]", "Si": "4 O (2 at 1.62 and 2 at 1.65 Å) [SiO₄ tetrahedron, angles 103 to 122°]", "O1": "1 Si at 1.62 Å, 1 Al at 1.81 Å (Si–O–Al 142°) and 1 Cd at 2.40 Å", "O2": "3 Al (1 at 1.77, 1 at 1.78 and 1 at 1.98 Å)", "O3": "1 Si at 1.65 Å, 1 Al at 1.88 Å (Si–O–Al 133°) and 2 Cd at 2.29 and 2.45 Å"}, "shortest_distances_of_other_pairs_Å": {"Al–Al": 2.76, "Cd–Si": 2.95, "Al–Si": 3.23, "Cd–Al": 3.5, "Cd–Cd": 3.62}, "lowest_mixture_of_other_formulas": [{"formula": "Cd3Al2Si3O12", "space_group": "Ia-3d", "share_of_atoms": 0.667, "formation_energy_eV_per_atom": -2.621, "structure_is_from": "the Materials Project"}, {"formula": "Al2O3", "space_group": "R-3c", "share_of_atoms": 0.333, "formation_energy_eV_per_atom": -3.308, "structure_is_from": "the Materials Project"}], "energy_above_that_mixture_meV_per_atom": 70}, "structure": {"cell": {"a": 8.641, "b": 10.502, "c": 5.648, "beta": 115.31}, "sites": [["Cd", "4e", 0, 0.1077, 0.25], ["Al", "8f", 0.1297, 0.4214, 0.1631], ["Si", "4e", 0, 0.8116, 0.25], ["O", "8f", 0.0923, 0.2629, 0.026], ["O", "8f", 0.1215, 0.4435, 0.47], ["O", "8f", 0.1308, 0.0903, 0.6963]], "relaxed_in": "r²SCAN", "before_relaxation": {"source": "a calculated one from the Alexandria database", "space_group": "C2/c", "cell": {"a": 8.744, "b": 10.656, "c": 5.707, "beta": 115.13}, "sites": [["Cd", "4e", 0, 0.1071, 0.25], ["Al", "8f", 0.1293, 0.4215, 0.162], ["Si", "4e", 0, 0.8107, 0.25], ["O", "8f", 0.0909, 0.2639, 0.0251], ["O", "8f", 0.1214, 0.4449, 0.4681], ["O", "8f", 0.1313, 0.0916, 0.6974]]}}, "notes_on_the_results": {"notes": ["Through its 6 O, Cd shares edges with 2 Cd and 3 Si, and corners with 6 Al. Through its 5 O, Al shares edges with 2 Al, and corners with 3 Cd, 2 Al (Al–O–Al 134°) and 2 Si. Through its 4 O, Si shares edges with 3 Cd, and corners with 4 Al.", "No moments survive from a start with parallel spins.", "The band gap is indirect, from the zone-boundary point k = (0, 1, 0) to Γ. The least direct gap lies at Γ. Here k is in the reciprocal axes of the conventional cell."]}, "run_times": {"relaxation_and_ground_state": ["The learned potential PET-MAD, first guess at the structure, which DFT may not use (20 atoms): 16 s on 4 vCPUs (AMD EPYC).", "r²SCAN single point (20 atoms, 36 k-points, spin-polarised): 18 s on 4 vCPUs (Intel Xeon).", "r²SCAN single point (20 atoms, 175 k-points): 8 s on 16 vCPUs (Intel Xeon).", "r²SCAN relaxation (20 atoms, 36 k-points, 5 steps): 10 s on 16 vCPUs (Intel Xeon).", "r²SCAN single point with band energies (20 atoms, 36 k-points, bands at 109 k-points): 7 s on 16 vCPUs (Intel Xeon).", "r²SCAN single point with band energies (20 atoms, 36 k-points, bands at 22 k-points): 15 s on 4 vCPUs (Intel Xeon).", "Together these used 9.9 vCPU-minutes."]}}